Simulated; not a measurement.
{"formula": "Cs2NaCuCl6", "space_group": "Fm-3m", "property": "Bader charges", "method": {"name": "r²SCAN+rVV10, with Bader's analysis of the density", "program": "our DFT code", "known_error": "In our tests on over 100 crystals, our DFT code's and VASP's mean charges of an element differed by 0.01 e in the median, and by about 0.3 e at most, in perchlorates, where our DFT code's match a calculation with all the electrons."}, "notes": ["A Bader charge is not an oxidation state: in a salt it's usually smaller, and in an alloy it also counts how the atoms share the space.", "Our own script averages the atoms' charges, and gives any maximum of the density on a bond between two like atoms of a non-metal or metalloid to those atoms.", "The remaining notes are on the crystal's structure and ground state.", "Without a U, the gap in r²SCAN+rVV10 of a compound with moments on an open d shell can be several times too narrow.", "r²SCAN+rVV10 can choose the wrong magnetic order, or give one to a crystal that really has none."], "values": {"mean_charges_e": {"Cs": 0.87, "Na": 0.88, "Cu": 1.18, "Cl": -0.63}, "mean_basin_volumes_Å3": {"Cs": 34.9, "Na": 8.9, "Cu": 9.4, "Cl": 29.4}}, "structure": {"cell": {"a": 10.193}, "sites": [["Cs", "8c", 0.25, 0.25, 0.25], ["Na", "4a", 0, 0, 0], ["Cu", "4b", 0.5, 0.5, 0.5], ["Cl", "24e", 0.2689, 0, 0]], "relaxed_in": "r²SCAN+rVV10", "starting_structure": "a calculated one from the Alexandria database"}, "ground_state": {"method": "r²SCAN+rVV10", "program": "our DFT code", "energy_above_hull_meV_per_atom": 12, "magnetic_order": "antiferromagnetic"}, "run_times": {"this_property": ["Our DFT code, r²SCAN+rVV10 single point with Bader charges (20 atoms, 108 k-points, spin-polarised): 44 s on 16 vCPUs (Intel Xeon)."]}}